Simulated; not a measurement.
{"formula": "IrBi2", "space_group": "P2_1/c", "property": "Seebeck coefficient against doping and temperature", "of": {"carriers": "holes"}, "method": {"name": "Boltzmann equation at a constant relaxation time, on HSE06's bands with spin–orbit coupling, as our own script fitted them to its levels and r²SCAN's", "program": "The DFT code and BoltzTraP2 26.3.1", "known_error": "In our tests on five undoped semimetals at 300 K, it had the wrong sign in two, and missed the measured coefficients by 8 to 79 μV/K, while it gave another, Fe₂VAl, a false gap of about 1 eV. In later tests with the DFT code on ScAs and WSi₂, whose bands overlap by over 1 eV, it had the right signs, and missed their small coefficients by up to 7 μV/K. In our tests on 16 doped crystals with gaps under 1 eV in r²SCAN, it missed 66 measured coefficients by 20 μV/K in the median, and nine in ten by under 70."}, "notes": ["BoltzTraP2 interpolated the bands from 581 k-points that symmetry leaves distinct, and misses further points near the edges by about 3 meV.", "In an intermetallic compound of a transition metal, HSE06 can make the gap far too wide.", "Each mass is that of one parabolic band with as many holes and the same conductivity or Seebeck coefficient. Those are of the holes alone, and count the undoped crystal's own among them.", "The values without an axis are for grains of all orientations side by side. In so low a symmetry the axes are the conductivity's principal ones, which are found anew at each doping and temperature.", "While one sign of carrier conducts, the coefficient depends on how the relaxation time changes with energy, and not on its length. The second set of values has scattering in proportion to the density of states, which in doped crystals missed measurements by more, nearly always falling short, and sometimes had the wrong sign.", "Doping only moves the Fermi level in the static crystal's bands, which is crude at 10²¹ per cm³. Phonon drag and polarons are left out, and whether the crystal can be so doped or so heated isn't calculated."], "caution": "Some of these results are doubtful; see the notes after them.", "values": {"net_doping_per_cm3": [1e+18, 1e+19, 1e+20, 1e+21], "seebeck_coefficient_microvolt_per_K": {"300 K": [69, 250, 133, 54], "600 K": [23, 109, 216, 94], "900 K": [2, 28, 184, 125]}, "seebeck_coefficient_with_scattering_by_density_of_states_microvolt_per_K": {"300 K": [-137, 72, 61, 1], "600 K": [-98, -90, 53, 16], "900 K": [-68, -68, -31, 31]}, "seebeck_coefficient_by_axis_microvolt_per_K": {"best conducting": {"300 K": [154, 264, 127, 38], "600 K": [81, 172, 205, 76], "900 K": [46, 74, 199, 109]}, "second": {"300 K": [-25, 237, 139, 61], "600 K": [-44, 41, 222, 99], "900 K": [-47, -23, 157, 127]}, "third": {"300 K": [47, 215, 146, 80], "600 K": [39, 89, 245, 126], "900 K": [12, 32, 192, 154]}}, "conductivity_over_relaxation_time_1e18_per_ohm_m_s": {"300 K": [0.35, 0.85, 7.6, 58], "600 K": [2.0, 2.1, 7.0, 51], "900 K": [5.3, 5.3, 7.6, 44]}, "conductivity_over_relaxation_time_by_axis_1e18_per_ohm_m_s": {"best conducting": {"300 K": [0.48, 1.5, 14, 79], "600 K": [2.5, 2.8, 11, 68], "900 K": [6.6, 6.7, 11, 59]}, "second": {"300 K": [0.39, 0.72, 6.6, 61], "600 K": [2.4, 2.3, 6.5, 53], "900 K": [6.5, 6.4, 7.8, 45]}, "third": {"300 K": [0.18, 0.35, 2.8, 33], "600 K": [0.99, 1.0, 3.1, 31], "900 K": [3.0, 3.0, 4.1, 28]}}, "undoped_seebeck_coefficient_microvolt_per_K": {"300 K": -3, "600 K": 13, "900 K": -1}, "undoped_seebeck_coefficient_with_scattering_by_density_of_states_microvolt_per_K": {"300 K": -151, "600 K": -98, "900 K": -68}, "undoped_seebeck_coefficient_by_axis_microvolt_per_K": {"best conducting": {"300 K": 60, "600 K": 69, "900 K": 42}, "second": {"300 K": -87, "600 K": -52, "900 K": -50}, "third": {"300 K": 35, "600 K": 34, "900 K": 10}}, "undoped_conductivity_over_relaxation_time_1e18_per_ohm_m_s": {"300 K": 0.35, "600 K": 2.0, "900 K": 5.3}, "undoped_conductivity_over_relaxation_time_by_axis_1e18_per_ohm_m_s": {"best conducting": {"300 K": 0.46, "600 K": 2.5, "900 K": 6.5}, "second": {"300 K": 0.43, "600 K": 2.4, "900 K": 6.5}, "third": {"300 K": 0.18, "600 K": 0.99, "900 K": 3.0}}, "undoped_carriers_of_each_sign_per_cm3": {"300 K": 1.6e+18, "600 K": 1.1e+19, "900 K": 4e+19}, "fermi_level_below_the_valence_band_top_eV": {"300 K": [-0.05, 0.0, 0.09, 0.26], "600 K": [-0.08, -0.06, 0.04, 0.24], "900 K": [-0.1, -0.09, -0.01, 0.21]}, "conductivity_mass_in_electron_masses": {"300 K": [0.35, 0.36, 0.37, 0.49], "600 K": [0.4, 0.4, 0.42, 0.56], "900 K": [0.49, 0.49, 0.51, 0.64]}, "seebeck_mass_in_electron_masses": {"300 K": [0.85, 0.88, 1.1, 1.8], "600 K": [1.2, 1.2, 1.3, 1.7], "900 K": [1.4, 1.4, 1.5, 1.6]}, "highest_power_factor_over_relaxation_time_1e10_W_per_m_K2_s": {"300 K": 19, "600 K": 50, "900 K": 71}, "doping_at_that_power_factor_per_cm3": {"300 K": 6e+20, "600 K": 5e+20, "900 K": 7e+20}, "seebeck_coefficient_at_that_power_factor_microvolt_per_K": {"300 K": 69, "600 K": 126, "900 K": 148}, "with_a_coefficient_of_at_least_100_microvolt_per_K": {"highest_power_factor_over_relaxation_time_1e10_W_per_m_K2_s": {"300 K": 15}, "doping_at_that_power_factor_per_cm3": {"300 K": 2e+20}, "seebeck_coefficient_at_that_power_factor_microvolt_per_K": {"300 K": 101}}, "gap_of_these_bands_eV": 0.07}, "structure": {"cell": {"a": 6.91, "b": 6.814, "c": 6.995, "beta": 115.94}, "sites": [["Ir", "4e", 0.228, 0.0014, 0.2105], ["Bi", "4e", 0.1541, 0.6396, 0.325], ["Bi", "4e", 0.3537, 0.1388, 0.622]], "relaxed_in": "r²SCAN+rVV10", "starting_structure": "a calculated one from the Materials Project"}, "ground_state": {"method": "r²SCAN+rVV10", "program": "dft", "energy_above_hull_meV_per_atom": 0, "magnetic_order": "none"}, "notes_on_the_results": {"notes": ["The bands are r²SCAN's, corrected by a fit to HSE06's own levels at 51 k-points. Near the edges the fit misses a point that is left out of it by about 9 meV, on average.", "The bands have a gap of 0.07 eV, against an overlap of 0.09 eV in r²SCAN with spin–orbit coupling. A narrow gap or an overlap can change much with the method, and these results with it.", "Within 0.3 eV of their top, the valence bands have maxima at a point near k = (0.35, 0, 0.27) (2 valleys), at a point near k = (0.22, 0, −0.42) (2 valleys, 0.07 eV lower), at the zone-boundary point k = (0, 0.5, 0) (one valley, shared by 2 bands, 0.17 eV lower), at a point near k = (0.5, 0.42, 0) (2 valleys, 0.19 eV lower) and further off at other points. Here k is in the reciprocal axes of the conventional cell. Valleys with a barrier of under 15 meV between them count as one.", "If the real crystal has a gap, even HSE06 may leave it too narrow or closed, since the structure was relaxed without one, which can move the bonds that set it.", "The undoped crystal's own electrons and holes change the coefficient by 10 μV/K or more up to 10¹⁹ per cm³ at 300 K, up to 10²⁰ at 600 K and up to 10²⁰ at 900 K, and the second set's often at heavier doping and lower temperature too. Those values hang on the gap, and on giving electrons and holes the same relaxation time.", "The undoped values hang on the gap, and the coefficient above all on the assumption that electrons and holes have the same relaxation time. At 600 K the two sets disagree even in its sign, so the bands alone don't settle it.", "The highest power factor is sought among the dopings of 10¹⁷ to 10²¹ per cm³ that give the coefficient the carriers' own sign, and leave the Fermi level within 0.5 eV of the gap. At 300 K its coefficient is under 100 μV/K in size, so the carriers' own conduction of heat would leave a poor thermoelectric.", "The remaining notes are on the crystal's structure and ground state.", "The ground state's bands, in r²SCAN+rVV10, touch or overlap only slightly, and that functional can close a real gap.", "Spin–orbit coupling takes the ground state's density of states at the Fermi level from 0.07 to 0.05 per eV per atom."]}, "run_times": {"this_property": ["r²SCAN single point, 2 runs (12 atoms): 9 s (36 k-points) and 25 s (128 k-points) on 4 vCPUs (AMD EPYC).", "r²SCAN single point (12 atoms, 300 k-points): 17 s on 16 vCPUs (AMD EPYC).", "r²SCAN single point with band energies, 3 runs (12 atoms, 144 k-points): from 13 s (bands at 45 k-points) to 14 s (bands at 224 k-points) on 16 vCPUs (AMD EPYC), summing to 40 s.", "r²SCAN+SOC single point with band energies, 14 runs (12 atoms, 180 k-points): from 33 s (bands at 5 k-points) to 76 s (bands at 82 k-points) on 16 vCPUs (AMD EPYC), summing to 14 min.", "Gaussian-process model of a hybrid's correction to the bands, 4 runs: 2 to 3 s each on 4 vCPUs (AMD EPYC), summing to 11 s.", "HSE06+SOC single point with band energies, 7 runs (12 atoms, 20 k-points, bands at 6 k-points, light settings): 88 s to 1.7 min each on 32 vCPUs (AMD EPYC), summing to 11 min.", "BoltzTraP2, band interpolation and Boltzmann transport (12 atoms, 9 bands, 581 irreducible k-points): 20 s on 4 vCPUs (AMD EPYC).", "BoltzTraP2, band interpolation and search for valleys (12 atoms, 9 bands, 581 irreducible k-points): 16 s on 4 vCPUs (AMD EPYC).", "Together these used 9.8 vCPU-hours."]}}